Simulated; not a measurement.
{"material": "amorphous SiO₂/largely crystalline HfO₂ with an oxide layer of 50% Nb and 50% Sc", "family": "dipole layers between amorphous silica and largely crystalline hafnia", "design": {"dopant": "Sc", "codopant": "Nb", "share": 50}, "added_cations_1e14_per_cm2": {"Nb": 3.63, "Sc": 3.63}, "method": "Learned potentials made this structure. NEP89 quenched the two films, and PET-MAD relaxed them, and then, with every mass set to 25 u, melted the middle of the stack at 5000 K, held it at 3200 K for 4.5 ps, cooled it to 1400 K in 9 ps and then to 100 K, and relaxed it. r²SCAN at 500 eV (PAW, Γ point, dipole correction) then relaxed it for up to 12 steps, towards 0.12 eV/Å. Atoms tagged 0 stayed where the potentials put them, and those tagged 2 moved as one body. The undoped stacks' and crystalline oxides' values were calculated beforehand in the DFT code, with the same PAW files. A threshold shift is the vacuum step of a blank, which is the same stack with a layer of HfO₂, less this stack's.", "check_against_measurements": "This method missed its check: for six elements, differences between mean shifts were 0.32 V off, where 0.25 was allowed and predicting no change gives 0.44. That supports a large change's direction, and not its size. The other quantities are unchecked. No measured shift was compared for Nb. Measured with Sc alone, in other stacks: −0.05 V for a whole film of its oxide, with fixed charge taken out (Adachi et al., ECS Transactions 11(4), 157, 2007).", "limits": "There is no silicon channel, gate metal or fixed charge, and the layer was put at the interface by hand. The potentials have no explicit long-range electrostatics. PET-MAD's energies favour large dipoles more than r²SCAN's do, so it probably exaggerates differences between layers. The slab's free faces can set its gap. The melt's height is fixed by an assumed volume for each oxide, which the added thickness mostly repeats.", "note": "This is one small glass. Its step scatters from glass to glass by 0.6 to 1.2 V, depending on the layer, so only the mean of many is a prediction. A state's shares are as the DFT code divides it among the atoms, and another division would give other shares.", "zero_of_the_shifts": "The blank only adds HfO₂ to HfO₂, which should shift nothing, yet its vacuum step lies 0.26 ± 0.05 V from that of the stack with no layer, for an unknown cause. So the zero of these shifts is unsure by about that much, and those from the blank were mostly more negative than the measured ones. This layer's mean shift is negative from the blank and positive from the stack with no layer, so the calculation doesn't show which way it moves a threshold.", "threshold_shift_of_all_cells_V": {"mean": -0.1, "standard_error": 0.065, "cells": 128, "mean_from_the_stack_with_no_layer": 0.164}, "r2SCAN": {"vacuum_step_hafnia_less_silica_eV": -0.785, "slab_gap_eV": 3.664, "highest_filled_state_shares": {"Si": 0.0, "O": 0.95, "Hf": 0.05, "Sc": 0.0, "Nb": 0.0}, "lowest_empty_state_shares": {"Si": 0.0, "O": 0.31, "Hf": 0.04, "Sc": 0.06, "Nb": 0.59}, "threshold_shift_V": 0.389, "largest_force_left_eV_per_angstrom": 0.087, "dopants": {"Nb": {"effective_coordination_number": 5.06, "oxygen_bond_angstrom": 1.951, "share_of_its_oxygens_on_Si": 0.26, "share_of_its_oxygens_on_Hf": 0.65}, "Sc": {"effective_coordination_number": 5.17, "oxygen_bond_angstrom": 2.099, "share_of_its_oxygens_on_Si": 0.21, "share_of_its_oxygens_on_Hf": 0.68}}, "Si_O_Si_bridges": 43, "oxygens_on_one_Si": 10, "O_O_bonds": 0}, "structure_from_the_learned_potentials": {"cell_angstrom": [10.5, 10.5, 30.0], "elements": "Si O O Si Si Si Si O O Si Si O Si O O O O O O Si O O Si O O O O Si O Si O Si O O O O O O Si O O O Si O Si O Si Si O Si O Si Si O O Si O O O O O O O Si O Si O O O O O O O O O O Hf O O O O O O Hf Hf O Hf Hf Hf Hf O Hf O O Hf Hf Hf O O O O O O Hf Hf O O O O O O O Hf O O Hf O O O O O Hf O Hf O O O O O O O Hf O Hf O Hf Hf O O O Hf O Hf Hf O Sc O O O O Sc O Sc O O O O Nb Nb O O Sc O O Nb O O Nb", "tags": "111001111100101010001101100110101000101010111000011100101001101101110101111211211211111112111211211121221121112122111221211122121221121121112211111111111111111111111111", "positions_angstrom": [[10.461, 1.165, 10.802], [4.357, 4.81, 10.365], [2.929, 8.47, 11.308], [3.596, 3.694, 6.503], [5.059, 10.08, 8.323], [7.1, 3.188, 12.144], [0.919, 5.64, 12.852], [9.86, 0.887, 12.309], [1.526, 0.7, 10.802], [1.65, 8.452, 12.287], [6.963, 6.134, 8.09], [6.933, 4.547, 8.381], [9.43, 7.67, 12.412], [4.485, 0.013, 5.113], [7.765, 10.419, 14.354], [4.47, 0.942, 7.627], [8.672, 0.707, 17.602], [0.477, 1.61, 7.77], [4.698, 9.013, 7.175], [1.615, 8.083, 6.962], [1.225, 4.925, 14.288], [10.066, 5.511, 9.305], [4.222, 6.594, 6.456], [10.192, 2.783, 10.534], [7.71, 3.737, 10.735], [10.227, 4.294, 7.112], [6.672, 10.283, 8.49], [4.236, 9.391, 11.114], [2.272, 1.93, 12.909], [5.058, 1.201, 6.11], [7.96, 3.478, 13.513], [3.952, 9.093, 5.711], [9.896, 0.209, 9.599], [4.401, 7.62, 5.175], [2.312, 8.982, 5.753], [0.42, 6.954, 6.89], [1.774, 6.992, 12.958], [8.428, 6.353, 7.388], [4.3, 3.386, 9.582], [5.656, 6.439, 7.198], [0.17, 8.324, 11.566], [4.059, 3.789, 8.051], [2.826, 1.374, 11.519], [3.325, 2.446, 10.434], [7.158, 3.239, 9.273], [4.502, 2.638, 5.659], [7.608, 0.792, 7.591], [0.862, 3.185, 7.587], [8.03, 2.126, 8.462], [6.584, 7.363, 11.04], [3.4, 7.07, 15.163], [0.323, 4.257, 10.12], [9.959, 5.845, 7.629], [2.048, 3.235, 6.487], [8.082, 7.635, 11.574], [10.395, 0.1, 8.024], [6.749, 7.0, 9.464], [1.39, 3.783, 9.014], [3.802, 5.15, 5.855], [4.175, 9.742, 9.56], [4.01, 0.296, 11.875], [8.996, 0.065, 7.162], [9.837, 6.148, 12.985], [4.797, 4.998, 11.912], [0.916, 9.347, 7.763], [9.796, 8.722, 15.251], [5.719, 2.587, 9.606], [5.657, 8.666, 11.355], [6.688, 1.162, 6.275], [1.003, 4.835, 11.466], [2.917, 7.122, 7.371], [5.9, 6.187, 11.916], [4.127, 2.743, 20.537], [1.525, 3.316, 20.134], [3.615, 0.399, 18.112], [6.759, 0.239, 24.887], [9.752, 7.132, 19.042], [1.095, 0.618, 20.457], [8.689, 6.015, 23.247], [6.75, 1.991, 20.176], [3.173, 2.864, 18.087], [9.953, 3.975, 22.506], [2.689, 2.406, 15.441], [4.656, 4.41, 18.14], [9.537, 2.358, 16.65], [1.008, 5.98, 18.733], [10.186, 0.246, 18.857], [5.994, 6.79, 20.035], [0.137, 2.355, 21.528], [5.287, 5.815, 23.757], [8.477, 8.663, 16.2], [5.577, 2.288, 21.919], [0.122, 4.113, 16.647], [3.6, 9.406, 23.715], [7.0, 10.408, 20.128], [10.299, 5.929, 21.908], [7.626, 7.593, 22.541], [6.169, 4.726, 19.564], [7.741, 2.022, 15.574], [2.857, 10.43, 15.698], [6.671, 4.816, 24.731], [8.14, 3.606, 17.559], [0.391, 7.516, 23.011], [5.519, 9.858, 23.697], [2.584, 7.218, 19.469], [3.475, 7.574, 21.306], [7.433, 2.682, 22.797], [6.237, 6.117, 21.96], [6.297, 10.056, 18.327], [0.874, 7.85, 20.44], [2.011, 2.478, 22.632], [0.31, 7.45, 15.494], [2.763, 0.55, 22.46], [6.085, 7.886, 23.867], [2.978, 5.018, 16.923], [7.2, 10.362, 16.356], [3.4, 5.233, 19.694], [6.404, 0.271, 22.08], [4.645, 4.102, 22.734], [6.587, 8.515, 20.944], [3.533, 6.547, 24.259], [2.949, 4.138, 21.551], [5.363, 2.898, 16.967], [1.529, 0.908, 14.435], [8.568, 9.272, 23.158], [9.912, 0.807, 22.602], [3.732, 0.238, 20.816], [8.924, 2.402, 24.836], [9.238, 5.174, 20.115], [1.86, 5.641, 22.225], [4.48, 1.293, 23.284], [7.994, 3.665, 19.5], [10.209, 1.936, 14.764], [8.201, 0.931, 23.718], [0.253, 9.974, 15.554], [10.24, 9.221, 21.903], [8.325, 4.058, 23.932], [9.425, 2.294, 19.945], [8.938, 10.1, 20.34], [9.08, 7.511, 21.092], [2.483, 7.674, 23.015], [1.478, 9.605, 22.763], [2.785, 1.483, 19.566], [1.498, 4.139, 18.085], [3.55, 5.176, 12.903], [2.057, 8.555, 15.764], [4.96, 4.562, 14.975], [7.236, 1.56, 12.195], [6.097, 8.344, 16.39], [10.286, 8.902, 18.289], [4.572, 9.092, 17.562], [7.523, 7.19, 18.758], [6.756, 3.91, 15.68], [1.746, 9.555, 13.456], [5.995, 5.569, 17.103], [9.218, 6.368, 17.229], [2.613, 8.319, 17.684], [3.306, 5.29, 14.855], [7.332, 6.892, 16.769], [5.581, 3.648, 12.371], [0.676, 1.799, 17.862], [9.942, 5.624, 15.444], [7.857, 5.695, 15.304], [9.262, 8.541, 13.741], [8.492, 1.418, 13.639], [5.332, 0.443, 15.95], [4.633, 7.563, 18.888], [3.904, 1.539, 16.538]]}, "structure_after_r2SCAN": {"cell_angstrom": [10.5, 10.5, 30.0], "elements": "Si O O Si Si Si Si O O Si Si O Si O O O O O O Si O O Si O O O O Si O Si O Si O O O O O O Si O O O Si O Si O Si Si O Si O Si Si O O Si O O O O O O O Si O Si O O O O O O O O O O Hf O O O O O O Hf Hf O Hf Hf Hf Hf O Hf O O Hf Hf Hf O O O O O O Hf Hf O O O O O O O Hf O O Hf O O O O O Hf O Hf O O O O O O O Hf O Hf O Hf Hf O O O Hf O Hf Hf O Sc O O O O Sc O Sc O O O O Nb Nb O O Sc O O Nb O O Nb", "tags": "111001111100101010001101100110101000101010111000011100101001101101110101111211211211111112111211211121221121112122111221211122121221121121112211111111111111111111111111", "positions_angstrom": [[10.49, 1.171, 10.799], [4.416, 4.827, 10.364], [3.05, 8.429, 11.37], [3.596, 3.694, 6.503], [5.059, 10.08, 8.323], [7.126, 3.128, 12.149], [1.004, 5.618, 12.854], [9.856, 0.862, 12.279], [1.558, 0.72, 10.802], [1.736, 8.421, 12.296], [6.963, 6.134, 8.09], [6.933, 4.547, 8.381], [9.537, 7.639, 12.389], [4.485, 0.013, 5.113], [7.857, 10.337, 14.391], [4.47, 0.942, 7.627], [8.781, 0.545, 17.582], [0.477, 1.61, 7.77], [4.698, 9.013, 7.175], [1.615, 8.083, 6.962], [1.326, 4.867, 14.273], [10.076, 5.512, 9.313], [4.222, 6.594, 6.456], [10.227, 2.794, 10.565], [7.73, 3.682, 10.738], [10.227, 4.294, 7.112], [6.672, 10.283, 8.49], [4.313, 9.395, 11.121], [2.326, 1.898, 12.944], [5.058, 1.201, 6.11], [8.011, 3.407, 13.506], [3.952, 9.093, 5.711], [9.921, 0.21, 9.603], [4.401, 7.62, 5.175], [2.312, 8.982, 5.753], [0.42, 6.954, 6.89], [1.84, 6.979, 13.016], [8.428, 6.353, 7.388], [4.316, 3.401, 9.584], [5.656, 6.439, 7.198], [0.282, 8.261, 11.525], [4.059, 3.789, 8.051], [2.858, 1.385, 11.526], [3.335, 2.488, 10.46], [7.158, 3.234, 9.27], [4.502, 2.638, 5.659], [7.608, 0.792, 7.591], [0.862, 3.185, 7.587], [8.03, 2.126, 8.462], [6.664, 7.378, 11.038], [3.499, 7.024, 15.262], [0.347, 4.266, 10.13], [9.959, 5.845, 7.629], [2.048, 3.235, 6.487], [8.164, 7.631, 11.583], [10.395, 0.1, 8.024], [6.793, 7.011, 9.461], [1.39, 3.783, 9.014], [3.802, 5.15, 5.855], [4.192, 9.713, 9.564], [4.063, 0.314, 11.848], [8.996, 0.065, 7.162], [9.918, 6.114, 12.965], [4.879, 5.012, 11.904], [0.916, 9.347, 7.763], [9.929, 8.627, 15.244], [5.72, 2.58, 9.596], [5.752, 8.695, 11.346], [6.688, 1.162, 6.275], [1.09, 4.845, 11.448], [2.917, 7.122, 7.371], [5.982, 6.198, 11.912], [4.187, 2.526, 20.61], [1.599, 3.116, 20.181], [3.749, 0.237, 18.141], [6.826, 0.036, 24.937], [9.874, 6.972, 19.1], [1.178, 0.438, 20.491], [8.756, 5.813, 23.296], [6.832, 1.795, 20.244], [3.311, 2.698, 18.14], [10.02, 3.772, 22.555], [2.809, 2.279, 15.498], [4.757, 4.29, 18.116], [9.638, 2.226, 16.663], [1.099, 5.803, 18.743], [10.265, 0.1, 18.887], [6.139, 6.599, 20.061], [0.216, 2.156, 21.577], [5.354, 5.613, 23.806], [8.598, 8.511, 16.172], [5.638, 2.091, 21.977], [0.245, 3.968, 16.669], [3.667, 9.204, 23.764], [7.092, 10.222, 20.193], [10.364, 5.728, 21.972], [7.693, 7.391, 22.59], [6.254, 4.537, 19.569], [7.856, 1.974, 15.574], [2.966, 10.303, 15.73], [6.739, 4.614, 24.78], [8.265, 3.442, 17.637], [0.459, 7.314, 23.06], [5.586, 9.655, 23.746], [2.675, 6.998, 19.524], [3.541, 7.372, 21.349], [7.5, 2.479, 22.847], [6.31, 5.913, 21.994], [6.399, 9.873, 18.391], [0.938, 7.615, 20.486], [2.078, 2.276, 22.681], [0.429, 7.35, 15.496], [2.831, 0.348, 22.509], [6.152, 7.683, 23.916], [3.073, 4.878, 16.931], [7.303, 10.186, 16.381], [3.441, 5.003, 19.704], [6.472, 0.068, 22.129], [4.712, 3.9, 22.783], [6.671, 8.322, 20.992], [3.6, 6.344, 24.308], [3.015, 3.936, 21.589], [5.466, 2.8, 16.942], [1.637, 0.834, 14.467], [8.635, 9.07, 23.208], [9.979, 0.604, 22.652], [3.804, 0.026, 20.864], [8.991, 2.2, 24.886], [9.31, 4.982, 20.163], [1.927, 5.439, 22.274], [4.547, 1.09, 23.333], [8.078, 3.471, 19.553], [10.299, 1.807, 14.77], [8.269, 0.728, 23.767], [0.38, 9.868, 15.623], [10.302, 9.028, 21.964], [8.393, 3.855, 23.981], [9.498, 2.081, 19.99], [9.026, 9.913, 20.371], [9.148, 7.316, 21.15], [2.55, 7.471, 23.064], [1.545, 9.403, 22.812], [2.884, 1.282, 19.594], [1.617, 3.959, 18.117], [3.652, 5.227, 12.915], [2.133, 8.475, 15.908], [5.044, 4.513, 14.979], [7.222, 1.5, 12.231], [6.229, 8.207, 16.444], [10.384, 8.75, 18.338], [4.702, 8.892, 17.641], [7.653, 7.045, 18.783], [6.851, 3.825, 15.657], [1.787, 9.564, 13.418], [6.156, 5.426, 17.112], [9.365, 6.248, 17.26], [2.713, 8.197, 17.806], [3.402, 5.263, 14.862], [7.489, 6.757, 16.801], [5.624, 3.643, 12.371], [0.78, 1.659, 17.901], [10.088, 5.51, 15.494], [8.021, 5.564, 15.333], [9.434, 8.526, 13.718], [8.532, 1.354, 13.645], [5.457, 0.312, 15.988], [4.736, 7.27, 18.9], [4.025, 1.393, 16.577]]}, "run_times": ["melt and quench of 2 cells with the learned potential PET-MAD, 64 runs (168 atoms): 2,104 to 5,550 s each on 4 vCPUs (AMD EPYC, Intel Xeon).", "r²SCAN relaxation, 128 runs (168 atoms): 101 to 1,248 s each on 16 vCPUs (AMD EPYC, Intel Xeon).", "HSE06 single point, 4 runs (168 atoms): 422 to 907 s each on 16 vCPUs (AMD EPYC, Intel Xeon)."]}